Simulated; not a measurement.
{"formula": "BiZnO3", "space_group": "R3", "property": "point defect", "of": {"defect": "N on O's site", "site": ["O", "9b", 0.0138, 0.3126, 0.8756]}, "method": {"name": "r²SCAN supercell at one k-point, searched from several starting structures in PBEsol, corrected for its size, and set against HSE06's band edges", "program": "VASP 6.6.1, with our DFT code for the band edges and the permittivity, and pydefect 0.10.1 for the correction", "known_error": "Twenty-four acceptors' levels were 0.26 eV from measured ones on average, and mostly too deep; formation energies were 0.5 eV off for Schottky and Frenkel pairs, nearly all in halides, and a like calculation of neutral oxygen vacancies was 0.8 eV off."}, "notes": ["Charges from +1 to −1 were calculated, in a supercell of 60 atoms whose images lie 9.7 Å apart. There, at one mean-value k-point, away from Γ, VASP relaxed eleven defect structures with PBEsol, and then, with r²SCAN, the best at each charge that the defect held. A relaxation stops, often at its first step in the second functional, once it is predicted to gain under 4 meV more in the first or 8 meV in the second, and that gain is counted. One that runs out of steps may have up to 50 meV left. The size correction (after Kumagai and Oba) uses a static permittivity of 24 to 29 by axis. Of two sites it is on the one that is lowest at a charge of −1, by 0.42 eV in PBEsol. Its other charges were started only there, and on another site its levels may differ.", "Only the nearest neighbours are listed, so longer bonds may be left out.", "The remaining notes are on the crystal's structure and ground state.", "The gap of an oxide of Zn, Cd, In or tetravalent Sn in r²SCAN is often half the real one."], "caution": "Some of these results are doubtful; see the notes after them.", "values": {"host_band_gap_eV": 1.47, "stable_charges": null, "transition_levels": [{"charges": "+1/0", "above_valence_band_eV": null, "below_conduction_band_eV": null}, {"charges": "0/-1", "above_valence_band_eV": null, "below_conduction_band_eV": null}], "formation_energy_with_fermi_level_at_valence_band_top_eV": {"+1": 4.08, "0": null, "-1": 5.91}, "formation_energy_with_fermi_level_in_mid_gap_eV": null, "growth_for_these_energies": {"chemical_potentials_from_elements_at_0_K_eV": {"N": -1.42, "O": -0.04}, "in_equilibrium_with": ["the phases into which the crystal would decompose, in its place", "solid BiO₂ from the Materials Project", "solid Bi₄O₇ from the Materials Project", "solid Bi₅O₇(NO₃) from the Materials Project"]}}, "structure": {"cell": {"a": 5.568, "c": 14.167}, "sites": [["Bi", "3a", 0, 0, 0], ["Bi", "3a", 0, 0, 0.2759], ["Zn", "3a", 0, 0, 0.4895], ["Zn", "3a", 0, 0, 0.771], ["O", "9b", 0.0138, 0.3126, 0.8756], ["O", "9b", 0.0292, 0.6181, 0.0458]], "relaxed_in": "r²SCAN", "starting_structure": "a calculated one from the Alexandria database"}, "ground_state": {"method": "r²SCAN", "program": "our DFT code", "energy_above_hull_meV_per_atom": 116, "magnetic_order": "none"}, "notes_on_the_results": {"notes": ["Aligned by the mean electrostatic potential, HSE06's valence-band top lies 0.55 eV below r²SCAN's, and its conduction-band bottom 0.13 eV above r²SCAN's, whose gap is 0.79 eV with the supercell's settings. These values leave out spin–orbit coupling, which hardly changes the ground state's gap. Unless it is said below, a deep level stays put while those edges move, so its depth changes by that edge's shift.", "The level (0/−1) isn't settled: at a charge of 0, its electron might trap itself in so polar a crystal, and no distortion that would trap it was calculated. Whatever that state's energy, the charges +1 and −1 cross 0.91 eV above the valence-band top and 0.56 eV below the conduction-band bottom, so the donor level is at least that deep. The charge of −1 may not be stable at all, since the state at a charge of 0 may lie lower.", "At a charge of −1, it has 1 O at 1.29 Å and 1 Zn at 2.03 Å, where O had 2 Bi at 2.11 to 2.45 Å and 2 Zn at 2.13 to 2.26 Å (of which 2 Bi are now 2.56 to 2.70 Å away and 1 Zn is now 2.74 Å away), and lies 0.7 Å off the site, and one O atom has moved 1.1 Å towards the defect's site. At a charge of +1, it has 1 O at 1.26 Å, 1 Zn at 2.13 Å and 1 Bi at 2.46 Å, where O had 2 Bi at 2.11 to 2.45 Å and 2 Zn at 2.13 to 2.26 Å (of which 1 Bi is now 2.51 Å away and 1 Zn is now 2.81 Å away), and lies 0.6 Å off the site, and one O atom has moved 1.2 Å towards the defect's site.", "By these energies the crystal can't form from O₂ at 1000 K and 1 bar (−1.10 eV for O), so, of the growths that its competing phases allow, the one that needs the least of that gas is taken, whether or not it is the best. These energies put the crystal 116 meV per atom above its competing phases of other formulas, so it is taken as level with them, which narrows the chemical potentials' range or fixes them.", "Not every starting structure settled in the search for a distortion that traps a hole at a charge of −1, so a lower state at a charge of 0 may have been missed.", "These further numbers aren't settled. A state at a charge of 0 isn't counted, since a carrier might trap itself more deeply. If it is counted, then by r²SCAN's own states, at +1, 0 and −1, (+1/0) lies 0.68 eV above the valence-band top, and (0/−1) lies 0.32 eV below the conduction-band bottom. The formation energy in mid-gap is then 4.76 eV, under the conditions of growth that favour the defect most.", "There is only a bound on the energy at a charge of 0, so the levels on either side aren't settled, and nor is the energy in mid-gap.", "These numbers aren't settled, and are only for information. The charges that came out stable are +1 and −1. With the Fermi level at the valence-band top, the formation energy came out at 5.54 eV or less at a charge of 0. A bound isn't a run's energy, but that of the next charge with a weakly bound carrier added. Counted from the valence-band top, the runs put the level (+1/−1) at 0.91 eV. In mid-gap the formation energy came out at 4.82 eV.", "No growth is in equilibrium with so unstable a crystal. Its own atoms' chemical potentials are on average 0.12 eV higher than those that are used, and one element's may be many times that, which would shift the formation energies, but not the levels.", "The remaining notes are on the crystal's structure and ground state.", "Another structure of this formula, one from the Materials Project in space group P2_1/c, lies 21 meV per atom below the crystal."]}, "run_times": {"this_property": ["Our DFT code, r²SCAN single point (10 atoms, 4×4×4 k-mesh): 6 s on 4 vCPUs (Intel Xeon 6975P-C).", "Our DFT code, HSE06 single point with band energies (10 atoms, 5×5×5 k-mesh, bands at 2 k-points): 54 s on 16 vCPUs (AMD EPYC).", "Our DFT code, r²SCAN single point with band energies (10 atoms, 196 k-points, bands at 4 k-points): 9 s on 4 vCPUs (AMD EPYC).", "Our DFT code, r²SCAN DFPT Γ-point phonons, permittivity and Born charges with their ground state (10 atoms, 6×6×6 k-mesh, further k-points of its own for the field's response): 31 s on 16 vCPUs (AMD EPYC).", "pydefect, finite-size charge corrections, 12 runs: 2 to 3 s each on 4 vCPUs, summing to 28 s.", "Its runs, timed or not, include those on the perfect crystal, and any on an element, but not those behind its hull of competing phases."]}}